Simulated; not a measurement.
{"series": "ZrO2 with n Ti on cation sites, in a cell of 32 formula units, as a (001) film at +2% strain", "what_changes": "the number n", "about": "These values are gathered from the members' own records, and the series may have further members that aren't given here. A pair of members is compared in the methods that have both. The methods disagree on it if two put it in opposite orders, each by more than any stated margin, and it's otherwise too close to tell if one is within that margin. Signs are counted likewise. A percentage is null where the mean size is within the margin. Agreement between methods doesn't show that they're right.", "quantities": [{"quantity": "the monoclinic (P2₁/c) phase's energy over that of the polar phase in the film's named orientation, in meV per formula unit", "methods_and_checks": ["DFT, from structures that the learned potential PET-MAD proposed. Each semilocal functional has its own relaxations, and any other method is a single point on those of r²SCAN+rVV10. A film is a bulk cell, strained from its own composition's stress-free polar phase. This phase takes its lowest orientation on that plane in r²SCAN+rVV10, while the polar one that it's set against isn't turned. The other methods mostly keep that orientation, which needn't be their lowest. The nearest checks against measurements follow, for r²SCAN+rVV10. The tetragonal phase's energy over the monoclinic's at 0 K, against the heats of that change in hot HfO2 and ZrO2: 28% too high on 2 values (mark 30%); the change is 98% off. This missed our marks. Whether the dopants with which one lab found a high remanent polarisation (Y, La, Sr, Ba, Nd, Sm and Er) favour polar over monoclinic HfO2, at 6.25%, more than those with a low one (Al, Ga, In, Mg, Co and Ni): 42 of 42 pairs go the right way. This met our marks. The order within either group wasn't tested. Which way HfO2's phases move with more Y, Sr, Ba, Mg or Ce, against experiment: 5 of 6 go the right way. This met our marks. The wrong one is Mg's."], "members": [{"member": "n = 0 (Zr32O64)", "r²SCAN+rVV10": -64.8, "r²SCAN": -81.5, "PBEsol": -83.5, "LDA": -71.6, "HSE06": -100.4, "RPA@r²SCAN": -81.3}, {"member": "n = 2 (Zr30Ti2O64)", "r²SCAN+rVV10": -62.1, "r²SCAN": -77.0, "PBEsol": -80.7, "LDA": -71.8, "HSE06": -91.8}, {"member": "n = 4 (Zr28Ti4O64)", "note": "The polar phase isn't kept in r²SCAN.", "r²SCAN+rVV10": -56.8, "PBEsol": -76.8, "LDA": -70.3, "HSE06": -78.4}], "agreement": {"margin": 2.0, "all methods": {"on_each_member's_sign": {"agree": 3, "disagree": 0}, "on_each_pair's_order": {"agree": 0, "disagree": 0, "too_close_to_tell": 3}}, "PBEsol against r²SCAN+rVV10": {"on_each_member's_sign": {"agree": 3, "disagree": 0}, "on_each_pair's_order": {"agree": 3, "disagree": 0}, "mean_difference": -19.1, "mean_absolute_difference_as_percent_of_the_mean_size": 31.2, "mean_absolute_difference_in_changes_between_members_as_percent_of_their_mean_size": 17.5}, "LDA against r²SCAN+rVV10": {"on_each_member's_sign": {"agree": 3, "disagree": 0}, "on_each_pair's_order": {"agree": 0, "disagree": 0, "too_close_to_tell": 3}, "mean_difference": -10.0, "mean_absolute_difference_as_percent_of_the_mean_size": 16.3, "mean_absolute_difference_in_changes_between_members_as_percent_of_their_mean_size": 83.8}, "HSE06 against r²SCAN+rVV10": {"on_each_member's_sign": {"agree": 3, "disagree": 0}, "on_each_pair's_order": {"agree": 3, "disagree": 0}, "mean_difference": -29.0, "mean_absolute_difference_as_percent_of_the_mean_size": 47.3, "mean_absolute_difference_in_changes_between_members_as_percent_of_their_mean_size": 175.0}, "r²SCAN against r²SCAN+rVV10": {"on_each_member's_sign": {"agree": 2, "disagree": 0}, "on_each_pair's_order": {"agree": 1, "disagree": 0}, "mean_difference": -15.8, "mean_absolute_difference_as_percent_of_the_mean_size": 24.9, "mean_absolute_difference_in_changes_between_members_as_percent_of_their_mean_size": 66.7}}}, {"quantity": "the tetragonal (P4₂/nmc) phase's energy over that of the polar phase in the film's named orientation, in meV per formula unit", "methods_and_checks": ["DFT, from structures that the learned potential PET-MAD proposed. Each semilocal functional has its own relaxations, and any other method is a single point on those of r²SCAN+rVV10. A film is a bulk cell, strained from its own composition's stress-free polar phase. This phase takes its lowest orientation on that plane in r²SCAN+rVV10, while the polar one that it's set against isn't turned. The other methods mostly keep that orientation, which needn't be their lowest. The nearest checks against measurements follow, for r²SCAN+rVV10. The tetragonal phase's energy over the monoclinic's at 0 K, against the heats of that change in hot HfO2 and ZrO2: 28% too high on 2 values (mark 30%); the change is 98% off. This missed our marks. Whether the dopants with which one lab found a high remanent polarisation (Y, La, Sr, Ba, Nd, Sm and Er) favour polar over monoclinic HfO2, at 6.25%, more than those with a low one (Al, Ga, In, Mg, Co and Ni): 42 of 42 pairs go the right way. This met our marks. The order within either group wasn't tested. Which way HfO2's phases move with more Y, Sr, Ba, Mg or Ce, against experiment: 5 of 6 go the right way. This met our marks. The wrong one is Mg's."], "members": [{"member": "n = 0 (Zr32O64)", "note": "Its own record lists a doubt. The cell that is listed as tetragonal is so only on average. It has distorted with the cell's own period, and only 0% of the Hf and Zr that could have eight bonds keep them. An undistorted tetragonal phase would lie higher. In PBEsol, the tetragonal phase distorted past our own limits for counting it as that phase. The single point of the tetragonal phase gave no value in RPA.", "r²SCAN+rVV10": -13.9, "r²SCAN": -30.3, "LDA": -19.2, "HSE06": -47.5}, {"member": "n = 2 (Zr30Ti2O64)", "note": "No value, as the tetragonal phase relaxed to a structure nearer to the monoclinic phase."}, {"member": "n = 4 (Zr28Ti4O64)", "note": "The polar phase isn't kept in r²SCAN. Its own record lists a doubt. The cell that is listed as tetragonal is so only on average. It has distorted with the cell's own period, and only 39% of the Hf and Zr that could have eight bonds keep them. An undistorted tetragonal phase would lie higher. In r²SCAN, the tetragonal phase relaxed to a structure nearer to the monoclinic phase.", "r²SCAN+rVV10": -2.4, "PBEsol": -3.4, "LDA": -0.9, "HSE06": -5.2}], "agreement": {"margin": 2.0, "all methods": {"on_each_member's_sign": {"agree": 1, "disagree": 0, "too_close_to_tell": 1}, "on_each_pair's_order": {"agree": 1, "disagree": 0}}, "LDA against r²SCAN+rVV10": {"on_each_member's_sign": {"agree": 1, "disagree": 0, "too_close_to_tell": 1}, "on_each_pair's_order": {"agree": 1, "disagree": 0}, "mean_difference": -1.9, "mean_absolute_difference_as_percent_of_the_mean_size": 41.7, "mean_absolute_difference_in_changes_between_members_as_percent_of_their_mean_size": 59.1}, "HSE06 against r²SCAN+rVV10": {"on_each_member's_sign": {"agree": 2, "disagree": 0}, "on_each_pair's_order": {"agree": 1, "disagree": 0}, "mean_difference": -18.2, "mean_absolute_difference_as_percent_of_the_mean_size": 223.3, "mean_absolute_difference_in_changes_between_members_as_percent_of_their_mean_size": 267.8}}}, {"quantity": "the best-oriented polar phase's energy over that of the polar phase in the film's named orientation, in meV per formula unit", "methods_and_checks": ["DFT, from structures that the learned potential PET-MAD proposed. Each semilocal functional has its own relaxations, and any other method is a single point on those of r²SCAN+rVV10. A film is a bulk cell, strained from its own composition's stress-free polar phase. This phase takes its lowest orientation on that plane in r²SCAN+rVV10, while the polar one that it's set against isn't turned. The other methods mostly keep that orientation, which needn't be their lowest. The nearest checks against measurements follow, for r²SCAN+rVV10. The tetragonal phase's energy over the monoclinic's at 0 K, against the heats of that change in hot HfO2 and ZrO2: 28% too high on 2 values (mark 30%); the change is 98% off. This missed our marks. Whether the dopants with which one lab found a high remanent polarisation (Y, La, Sr, Ba, Nd, Sm and Er) favour polar over monoclinic HfO2, at 6.25%, more than those with a low one (Al, Ga, In, Mg, Co and Ni): 42 of 42 pairs go the right way. This met our marks. The order within either group wasn't tested. Which way HfO2's phases move with more Y, Sr, Ba, Mg or Ce, against experiment: 5 of 6 go the right way. This met our marks. The wrong one is Mg's."], "members": [{"member": "n = 0 (Zr32O64)", "r²SCAN+rVV10": -11.3, "r²SCAN": -11.4, "PBEsol": -10.3, "LDA": -9.6, "HSE06": -12.4, "RPA@r²SCAN": -14.8}, {"member": "n = 2 (Zr30Ti2O64)", "r²SCAN+rVV10": -11.0, "r²SCAN": -11.2, "PBEsol": -10.0, "LDA": -9.9, "HSE06": -11.9}, {"member": "n = 4 (Zr28Ti4O64)", "note": "The polar phase isn't kept in r²SCAN.", "r²SCAN+rVV10": -11.6, "PBEsol": -10.6, "LDA": -11.0, "HSE06": -11.9}], "agreement": {"margin": 2.0, "all methods": {"on_each_member's_sign": {"agree": 3, "disagree": 0}, "on_each_pair's_order": {"agree": 0, "disagree": 0, "too_close_to_tell": 3}}, "PBEsol against r²SCAN+rVV10": {"on_each_member's_sign": {"agree": 3, "disagree": 0}, "on_each_pair's_order": {"agree": 0, "disagree": 0, "too_close_to_tell": 3}, "mean_difference": 1.0, "mean_absolute_difference_as_percent_of_the_mean_size": 8.8, "mean_absolute_difference_in_changes_between_members_as_percent_of_their_mean_size": null}, "LDA against r²SCAN+rVV10": {"on_each_member's_sign": {"agree": 3, "disagree": 0}, "on_each_pair's_order": {"agree": 0, "disagree": 0, "too_close_to_tell": 3}, "mean_difference": 1.13, "mean_absolute_difference_as_percent_of_the_mean_size": 10.0, "mean_absolute_difference_in_changes_between_members_as_percent_of_their_mean_size": null}, "HSE06 against r²SCAN+rVV10": {"on_each_member's_sign": {"agree": 3, "disagree": 0}, "on_each_pair's_order": {"agree": 0, "disagree": 0, "too_close_to_tell": 3}, "mean_difference": -0.767, "mean_absolute_difference_as_percent_of_the_mean_size": 6.8, "mean_absolute_difference_in_changes_between_members_as_percent_of_their_mean_size": null}, "r²SCAN against r²SCAN+rVV10": {"on_each_member's_sign": {"agree": 2, "disagree": 0}, "on_each_pair's_order": {"agree": 0, "disagree": 0, "too_close_to_tell": 1}, "mean_difference": -0.15, "mean_absolute_difference_as_percent_of_the_mean_size": 1.3, "mean_absolute_difference_in_changes_between_members_as_percent_of_their_mean_size": null}}}, {"quantity": "the polar phase's gap, in eV", "methods_and_checks": ["DFT, from structures that the learned potential PET-MAD proposed. Each semilocal functional has its own relaxations, and any other method is a single point on those of r²SCAN+rVV10. A film is a bulk cell, strained from its own composition's stress-free polar phase. The gap counts a defect's level. The nearest checks against measurements follow. The HSE06 gap, against a film of Hf0.5Zr0.5O2: 6% too high on 1 value (mark 10%). This met our marks."], "members": [{"member": "n = 0 (Zr32O64)", "r²SCAN+rVV10": 4.4, "r²SCAN": 4.44, "PBEsol": 3.88, "LDA": 3.87, "HSE06": 5.52, "G₀W₀@r²SCAN": 5.74}, {"member": "n = 2 (Zr30Ti2O64)", "r²SCAN+rVV10": 3.5, "r²SCAN": 3.55, "PBEsol": 3.09, "LDA": 3.06, "HSE06": 4.76}, {"member": "n = 4 (Zr28Ti4O64)", "note": "The polar phase isn't kept in r²SCAN.", "r²SCAN+rVV10": 3.51, "PBEsol": 3.07, "LDA": 2.99, "HSE06": 4.78}], "agreement": {"margin": 0.03, "all methods": {"on_each_member's_sign": {"agree": 3, "disagree": 0}, "on_each_pair's_order": {"agree": 2, "disagree": 0, "too_close_to_tell": 1}}, "PBEsol against r²SCAN+rVV10": {"on_each_member's_sign": {"agree": 3, "disagree": 0}, "on_each_pair's_order": {"agree": 2, "disagree": 0, "too_close_to_tell": 1}, "mean_difference": -0.457, "mean_absolute_difference_as_percent_of_the_mean_size": 12.0, "mean_absolute_difference_in_changes_between_members_as_percent_of_their_mean_size": 12.2}, "LDA against r²SCAN+rVV10": {"on_each_member's_sign": {"agree": 3, "disagree": 0}, "on_each_pair's_order": {"agree": 2, "disagree": 0, "too_close_to_tell": 1}, "mean_difference": -0.497, "mean_absolute_difference_as_percent_of_the_mean_size": 13.1, "mean_absolute_difference_in_changes_between_members_as_percent_of_their_mean_size": 10.0}, "HSE06 against r²SCAN+rVV10": {"on_each_member's_sign": {"agree": 3, "disagree": 0}, "on_each_pair's_order": {"agree": 2, "disagree": 0, "too_close_to_tell": 1}, "mean_difference": 1.22, "mean_absolute_difference_as_percent_of_the_mean_size": 32.0, "mean_absolute_difference_in_changes_between_members_as_percent_of_their_mean_size": 16.7}, "r²SCAN against r²SCAN+rVV10": {"on_each_member's_sign": {"agree": 2, "disagree": 0}, "on_each_pair's_order": {"agree": 1, "disagree": 0}, "mean_difference": 0.045, "mean_absolute_difference_as_percent_of_the_mean_size": 1.1, "mean_absolute_difference_in_changes_between_members_as_percent_of_their_mean_size": 1.1}}}, {"quantity": "the barrier to uniform reversal across the cation planes, in meV per formula unit", "methods_and_checks": ["DFT, from structures that the learned potential PET-MAD proposed. Each semilocal functional has its own relaxations, and any other method is a single point on those of r²SCAN+rVV10. A film is a bulk cell, strained from its own composition's stress-free polar phase. A barrier is its top over the starting state, so it leaves out the larger climb from any lower structure on the way. Barriers have no measured values. The nearest checks against measurements follow, for r²SCAN+rVV10. The steepest slope of a uniform reversal's energy against its polarisation, on the route where it's least, against the coercive fields along c of (111) HfO2 films with Ce, Y or Zr: 7.7 times as large on 5 values (mark 50%). This missed our marks. Films switch by nuclei and moving walls."], "members": [{"member": "n = 0 (Zr32O64)", "r²SCAN+rVV10": 137.0, "r²SCAN": 157.2, "PBEsol": 140.4, "LDA": 126.2, "HSE06": 180.5, "RPA@r²SCAN": 146.0}, {"member": "n = 2 (Zr30Ti2O64)", "r²SCAN+rVV10": 140.1, "r²SCAN": 164.3, "PBEsol": 140.6, "LDA": 123.0, "HSE06": 187.7}, {"member": "n = 4 (Zr28Ti4O64)", "note": "The polar phase isn't kept in r²SCAN.", "r²SCAN+rVV10": 138.9, "PBEsol": 135.2, "LDA": 114.3, "HSE06": 192.1}], "agreement": {"margin": 2.0, "all methods": {"on_each_member's_sign": {"agree": 3, "disagree": 0}, "on_each_pair's_order": {"agree": 0, "disagree": 3}}, "PBEsol against r²SCAN+rVV10": {"on_each_member's_sign": {"agree": 3, "disagree": 0}, "on_each_pair's_order": {"agree": 0, "disagree": 0, "too_close_to_tell": 3}, "mean_difference": 0.0667, "mean_absolute_difference_as_percent_of_the_mean_size": 1.8, "mean_absolute_difference_in_changes_between_members_as_percent_of_their_mean_size": 229.0}, "LDA against r²SCAN+rVV10": {"on_each_member's_sign": {"agree": 3, "disagree": 0}, "on_each_pair's_order": {"agree": 0, "disagree": 1, "too_close_to_tell": 2}, "mean_difference": -17.5, "mean_absolute_difference_as_percent_of_the_mean_size": 12.6, "mean_absolute_difference_in_changes_between_members_as_percent_of_their_mean_size": 445.2}, "HSE06 against r²SCAN+rVV10": {"on_each_member's_sign": {"agree": 3, "disagree": 0}, "on_each_pair's_order": {"agree": 1, "disagree": 0, "too_close_to_tell": 2}, "mean_difference": 48.1, "mean_absolute_difference_as_percent_of_the_mean_size": 34.7, "mean_absolute_difference_in_changes_between_members_as_percent_of_their_mean_size": 312.9}, "r²SCAN against r²SCAN+rVV10": {"on_each_member's_sign": {"agree": 2, "disagree": 0}, "on_each_pair's_order": {"agree": 1, "disagree": 0}, "mean_difference": 22.2, "mean_absolute_difference_as_percent_of_the_mean_size": 16.0, "mean_absolute_difference_in_changes_between_members_as_percent_of_their_mean_size": 129.0}}}, {"quantity": "the barrier on the lowest free path found, in meV per formula unit", "methods_and_checks": ["DFT, from structures that the learned potential PET-MAD proposed. Each semilocal functional has its own relaxations, and any other method is a single point on those of r²SCAN+rVV10. A film is a bulk cell, strained from its own composition's stress-free polar phase. A barrier is its top over the starting state, so it leaves out the larger climb from any lower structure on the way. On a free path the rows of atoms needn't reverse in step, so its barrier depends on the cell's size. The main method is r²SCAN+rVV10. The other methods have only the saddle that is highest in the main one. Barriers have no measured values. The nearest checks against measurements follow, for r²SCAN+rVV10. The steepest slope of a uniform reversal's energy against its polarisation, on the route where it's least, against the coercive fields along c of (111) HfO2 films with Ce, Y or Zr: 7.7 times as large on 5 values (mark 50%). This missed our marks. Films switch by nuclei and moving walls."], "members": [{"member": "n = 0 (Zr32O64)", "note": "No value, for a reason that its own record gives."}, {"member": "n = 2 (Zr30Ti2O64)", "note": "Its rows are in step at its top. Its own record lists a doubt. In PET-MAD the free path passes through a structure 65 meV per formula unit below both polar states. The barrier that is given counts from the start, and the climb out of that structure is larger. The structure found as the free path's top lies no higher than an end of its path in HSE06 (-2.8 meV per formula unit), so it's no top there, and isn't given as a barrier.", "r²SCAN+rVV10": 4.6, "r²SCAN": 1.0, "PBEsol": 3.8, "LDA": 8.6}, {"member": "n = 4 (Zr28Ti4O64)", "note": "The polar phase isn't kept in r²SCAN. Its rows are in step at its top. Not every route had a reversed state to search towards. Its own record lists a doubt. In PET-MAD the free path passes through a structure 57 meV per formula unit below both polar states. The barrier that is given counts from the start, and the climb out of that structure is larger. The structure found as the free path's top lies no higher than an end of its path in PBEsol (0.0 meV per formula unit) and HSE06 (-0.9 meV per formula unit), so it's no top there, and isn't given as a barrier.", "r²SCAN+rVV10": 0.3, "LDA": 1.6}], "agreement": {"margin": 2.0, "all methods": {"on_each_member's_sign": {"agree": 0, "disagree": 0, "too_close_to_tell": 2}, "on_each_pair's_order": {"agree": 1, "disagree": 0}}, "LDA against r²SCAN+rVV10": {"on_each_member's_sign": {"agree": 1, "disagree": 0, "too_close_to_tell": 1}, "on_each_pair's_order": {"agree": 1, "disagree": 0}, "mean_difference": 2.65, "mean_absolute_difference_as_percent_of_the_mean_size": 108.2, "mean_absolute_difference_in_changes_between_members_as_percent_of_their_mean_size": 62.8}}}, {"quantity": "the polarisation that reverses by the tetragonal structure, in μC/cm²", "methods_and_checks": ["DFT, from structures that the learned potential PET-MAD proposed. Each semilocal functional has its own relaxations, and any other method is a single point on those of r²SCAN+rVV10. A film is a bulk cell, strained from its own composition's stress-free polar phase. The nearest checks against measurements follow, for r²SCAN+rVV10. The polarisation by the tetragonal route, against spontaneous ones inferred from Y-doped HfO2 films: 12% off on 3 values (mark 20%). This met our marks. That polarisation, against √3 times the remanent one of (111) HfO2 films with Ce, Y or Zr: 2.1 times as large on 5 values (mark 20%); the changes are 46% off; 2 of 2 go the right way. This missed our marks. A remanent value counts only the part of a film that is polar and switches."], "members": [{"member": "n = 0 (Zr32O64)", "r²SCAN+rVV10": 45.5, "r²SCAN": 42.7, "PBEsol": 46.5, "LDA": 50.2}, {"member": "n = 2 (Zr30Ti2O64)", "r²SCAN+rVV10": 41.7, "r²SCAN": 37.8, "PBEsol": 43.2, "LDA": 47.9}, {"member": "n = 4 (Zr28Ti4O64)", "note": "No value, as the reversed state distorted past our own limits for counting it as that phase, or changed its variant."}], "agreement": {"margin": 0.3, "all methods": {"on_each_member's_sign": {"agree": 2, "disagree": 0}, "on_each_pair's_order": {"agree": 1, "disagree": 0}}, "r²SCAN against r²SCAN+rVV10": {"on_each_member's_sign": {"agree": 2, "disagree": 0}, "on_each_pair's_order": {"agree": 1, "disagree": 0}, "mean_difference": -3.35, "mean_absolute_difference_as_percent_of_the_mean_size": 7.7, "mean_absolute_difference_in_changes_between_members_as_percent_of_their_mean_size": 28.9}, "PBEsol against r²SCAN+rVV10": {"on_each_member's_sign": {"agree": 2, "disagree": 0}, "on_each_pair's_order": {"agree": 1, "disagree": 0}, "mean_difference": 1.25, "mean_absolute_difference_as_percent_of_the_mean_size": 2.9, "mean_absolute_difference_in_changes_between_members_as_percent_of_their_mean_size": 13.2}, "LDA against r²SCAN+rVV10": {"on_each_member's_sign": {"agree": 2, "disagree": 0}, "on_each_pair's_order": {"agree": 1, "disagree": 0}, "mean_difference": 5.45, "mean_absolute_difference_as_percent_of_the_mean_size": 12.5, "mean_absolute_difference_in_changes_between_members_as_percent_of_their_mean_size": 39.5}}}, {"quantity": "the polarisation that reverses across the cation planes, in μC/cm²", "methods_and_checks": ["DFT, from structures that the learned potential PET-MAD proposed. Each semilocal functional has its own relaxations, and any other method is a single point on those of r²SCAN+rVV10. A film is a bulk cell, strained from its own composition's stress-free polar phase. The nearest checks against measurements follow, for r²SCAN+rVV10. The polarisation by the tetragonal route, against spontaneous ones inferred from Y-doped HfO2 films: 12% off on 3 values (mark 20%). This met our marks. That polarisation, against √3 times the remanent one of (111) HfO2 films with Ce, Y or Zr: 2.1 times as large on 5 values (mark 20%); the changes are 46% off; 2 of 2 go the right way. This missed our marks. A remanent value counts only the part of a film that is polar and switches."], "members": [{"member": "n = 0 (Zr32O64)", "r²SCAN+rVV10": 70.0, "r²SCAN": 72.2, "PBEsol": 69.5, "LDA": 67.5}, {"member": "n = 2 (Zr30Ti2O64)", "r²SCAN+rVV10": 74.8, "r²SCAN": 78.0, "PBEsol": 73.9, "LDA": 71.1}, {"member": "n = 4 (Zr28Ti4O64)", "note": "The polar phase isn't kept in r²SCAN.", "r²SCAN+rVV10": 83.4, "PBEsol": 81.3, "LDA": 75.5}], "agreement": {"margin": 0.3, "all methods": {"on_each_member's_sign": {"agree": 3, "disagree": 0}, "on_each_pair's_order": {"agree": 3, "disagree": 0}}, "PBEsol against r²SCAN+rVV10": {"on_each_member's_sign": {"agree": 3, "disagree": 0}, "on_each_pair's_order": {"agree": 3, "disagree": 0}, "mean_difference": -1.17, "mean_absolute_difference_as_percent_of_the_mean_size": 1.5, "mean_absolute_difference_in_changes_between_members_as_percent_of_their_mean_size": 11.9}, "LDA against r²SCAN+rVV10": {"on_each_member's_sign": {"agree": 3, "disagree": 0}, "on_each_pair's_order": {"agree": 3, "disagree": 0}, "mean_difference": -4.7, "mean_absolute_difference_as_percent_of_the_mean_size": 6.2, "mean_absolute_difference_in_changes_between_members_as_percent_of_their_mean_size": 40.3}, "r²SCAN against r²SCAN+rVV10": {"on_each_member's_sign": {"agree": 2, "disagree": 0}, "on_each_pair's_order": {"agree": 1, "disagree": 0}, "mean_difference": 2.7, "mean_absolute_difference_as_percent_of_the_mean_size": 3.7, "mean_absolute_difference_in_changes_between_members_as_percent_of_their_mean_size": 20.8}}}]}